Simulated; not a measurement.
{"formula": "Y2Sc2BiP", "space_group": "I4mm", "property": "a calculation that gave no result", "of": {"calculation": "magnetocrystalline anisotropy", "settings": {"functional": "r2SCAN", "self-consistent": false}}, "method": {"name": "magnetocrystalline anisotropy, for the crystal as relaxed in r²SCAN", "program": "dft"}, "notes": ["The remaining notes are on the crystal's structure and ground state.", "r²SCAN can give a metal moments that are too large, or that the real one lacks, and can choose the wrong order."], "structure": {"cell": {"a": 4.239, "c": 16.054}, "sites": [["Y", "2a", 0, 0, 0], ["Y", "2a", 0, 0, 0.3622], ["Sc", "4b", 0, 0.5, 0.1605], ["Bi", "2a", 0, 0, 0.8005], ["P", "2a", 0, 0, 0.5454]], "relaxed_in": "r²SCAN", "starting_structure": "a calculated one from the Open Quantum Materials Database"}, "ground_state": {"method": "r²SCAN", "program": "dft", "energy_above_hull_meV_per_atom": 79, "magnetic_order": "antiferromagnetic"}, "notes_on_the_results": {"notes": ["The anisotropy is not settled, since the spins' response to spin–orbit coupling could not be solved."]}, "run_times": {"this_calculation": ["r²SCAN single point with force-theorem magnetic anisotropy, stopped by an error (12 atoms, 243 k-points, spin-polarised): 93 s on 16 vCPUs (AMD EPYC)."]}}